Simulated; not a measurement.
{"formula": "DyRuAsO", "space_group": "P4/nmm", "property": "plasma frequency and Fermi velocity", "method": {"name": "r²SCAN", "program": "Our DFT code and BoltzTraP2 26.3.1", "known_error": "In our tests on 28 metals, its plasma frequencies missed the measured ones by 13% in the median and were mostly too high, most of all in the magnets Fe and FeSn, at 1.7 and 2.6 times the measured."}, "notes": ["BoltzTraP2 interpolated the bands from 369 irreducible k-points. The sums over the Fermi surface are at 300 K, without spin–orbit coupling. The plasma frequency is Drude's, unscreened. All electrons are taken to have one mean free path λ, which isn't calculated. Correlations that make electrons heavier are left out.", "The remaining notes are on the crystal's structure and ground state.", "Dy is calculated as trivalent, with its 4f electrons held in the core, so their moment and levels are left out. Its PAW file is pslibrary's, regenerated with an added f projector that was set by agreement with VASP."], "values": {"plasma_frequency_eV": 2.83, "rms_fermi_velocity_1e5_m_per_s": 4.63, "resistivity_times_mean_free_path_1e-16_ohm_m2": 29.4, "lowest_plasma_frequency_eV": 0.42, "highest_plasma_frequency_eV": 3.46, "resistivity_times_mean_free_path_along_best_axis_1e-16_ohm_m2": 19.8, "resistivity_times_mean_free_path_along_worst_axis_1e-16_ohm_m2": null}, "structure": {"origin_choice": 2, "cell": {"a": 4.015, "c": 8.055}, "sites": [["Dy", "2c", 0.25, 0.25, 0.3708], ["Ru", "2a", 0.75, 0.25, 0], ["As", "2c", 0.25, 0.25, 0.8343], ["O", "2b", 0.75, 0.25, 0.5]], "relaxed_in": "r²SCAN", "starting_structure": "a measured one from the Crystallography Open Database"}, "ground_state": {"method": "r²SCAN", "program": "our DFT code", "energy_above_hull_meV_per_atom": 0, "magnetic_order_without_4f_moments": "none"}, "notes_on_the_results": {"notes": ["The plasma frequency is 3.46 eV in the ab plane and 0.42 along c, with a root mean square of 2.83. On their own k-mesh, these sums have 0.23 states per eV and atom at the Fermi level.", "The resistivity times λ is 19.8 × 10⁻¹⁶ Ω m² in the ab plane and 1600 along c, with a harmonic mean of 29.4. A product of over 999 isn't given as a value, since it is only rough, and the k-mesh's noise can make it far too low."]}, "run_times": {"this_property": ["Our DFT code, r²SCAN single point with band energies, 2 runs (8 atoms, 384 k-points): 11 s (bands at 65 k-points) and 14 s (bands at 160 k-points) on 4 vCPUs (AMD EPYC).", "Our DFT code, r²SCAN single point with band energies, 3 runs (8 atoms, 384 k-points): from 9 s (bands at 369 k-points) to 11 s (bands at 320 k-points) on 16 vCPUs (AMD EPYC), summing to 30 s.", "BoltzTraP2, band interpolation and Boltzmann transport, 3 runs (8 atoms, 6 bands): from 5 s (65 irreducible k-points) to 5 s (369 irreducible k-points) on 4 vCPUs (AMD EPYC), summing to 15 s.", "Together these used 11 vCPU-minutes."]}}